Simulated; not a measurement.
{"formula": "Nb6CrGa", "space_group": "Pm-3", "property": "magnetic moments under pressure", "method": {"name": "r²SCAN, from cells of slightly less and more volume with the shape and atoms relaxed, at 0 K", "program": "dft", "known_error": "In our tests of r²SCAN on three strongly magnetic metals, the net moment's fall with pressure was within 12% of the measured one in two of them, but three times too small in YFe₂, and in 29 crystals whose d ln m/d ln V was 1 or more, another meta-GGA found no magnetic order in half, and typically differed by a factor of two in the rest."}, "notes": ["The remaining notes are on the crystal's structure and ground state.", "r²SCAN puts the magnetic metals Cr, Fe and Co too low in energy beside many of their compounds, so one that has been made can seem unstable, most of all where that element is among its competing phases.", "r²SCAN can give a metal moments that are too large, or that the real one lacks, and can choose the wrong order."], "structure": {"cell": {"a": 5.158}, "sites": [["Nb", "6f", 0.2448, 0, 0.5], ["Cr", "1a", 0, 0, 0], ["Ga", "1b", 0.5, 0.5, 0.5]], "relaxed_in": "r²SCAN", "starting_structure": "a guess, made by putting other elements into a known structure and scaling its cell"}, "values": {"log_moment_slope_with_log_volume": 2.24, "hydrostatic_bulk_modulus_GPa": 167}, "ground_state": {"method": "r²SCAN", "program": "dft", "energy_above_hull_meV_per_atom": 30, "magnetic_order": "ferromagnetic"}, "notes_on_the_results": {"notes": ["With 2% less and more volume (steps of 0.02 in ln V), and the shape and atoms relaxed, in the same magnetic order, the pressure changes by +3.47 and −3.21 GPa, which is a bulk modulus of 167 GPa.", "The integral of the spin density's size, which is 0.57 μB per atom, changes by −4.56% when squeezed and by +4.41% when stretched, so d ln m/d ln V is 2.24. The net moment changes by −0.019 and +0.014 μB per formula unit."]}, "run_times": {"this_property": ["r²SCAN relaxation in a fixed cell, 3 runs (8 atoms, 686 k-points, spin-polarised): from 11 s (3 steps) to 12 s (1 step) on 16 vCPUs, summing to 34 s."]}}